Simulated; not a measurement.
{"formula": "C6H18N2O10Te2V2", "space_group": "P2_1/c", "property": "relaxed structure and formation energy", "method": {"name": "r²SCAN+U+rVV10 (U = 1 eV on V)", "program": "dft", "known_error": "On molecular and organic crystals with hydrogen in our tests, none with a Hubbard U, it put 14 formation energies 0.1 eV per atom below their measured enthalpies, and made volumes 5% too small, on average. Its competing phases and elements may have used any of our builds. Put on one zero, their energies agreed within 0.13 meV per atom in nine of ten, but about one magnetic run in fifty ended in another state."}, "notes": ["The values with spin–orbit coupling rest on a further run, with no atom moved. All the others leave it out.", "The hull is built from a list of measured and predicted phases of these elements, in the same method. Most of those were relaxed by a learned potential and then loosely by DFT, which in a few left the potential's cell as it was.", "The energies of the metals with a U, and of O₂, F₂ and Cl₂, each have a shift that is fitted to measured formation enthalpies.", "The formation energy leaves out zero-point energy, which matters with so much hydrogen, and in our tests those of compounds rich in N–H bonds lay 0.06 to 0.19 eV per atom below their measured enthalpies.", "An organic compound can lie far above the hull and still keep, since its bonds change only over high barriers.", "The groups are judged by their atoms' distances, and leave out bonds to metals.", "A label such as H1 counts that element's sites, in the structure's order.", "Another structure of this formula may hold other molecules, as an isomer does, and then isn't a form of the same compound.", "In our tests on oxides, the gap in r²SCAN with a U missed measured ones by 0.5 eV on average, and was about as often too wide as too narrow."], "structure": {"cell": {"a": 13.027, "b": 5.136, "c": 11.153, "beta": 92.46}, "sites": [["N", "4e", 0.2319, 0.2476, 0.3491], ["H", "4e", 0.0265, 0.6593, 0.1361], ["H", "4e", 0.0412, 0.0825, 0.8008], ["H", "4e", 0.0492, 0.2334, 0.0663], ["H", "4e", 0.117, 0.5277, 0.5079], ["H", "4e", 0.1272, -0.0158, 0.2738], ["H", "4e", 0.1465, 0.5389, 0.9321], ["H", "4e", 0.2256, 0.1228, 0.778], ["H", "4e", 0.2541, 0.1567, 0.9275], ["H", "4e", 0.289, 0.1155, 0.33], ["V", "4e", 0.3352, 0.6652, 0.123], ["C", "4e", 0.0444, 0.2265, 0.8736], ["C", "4e", 0.0465, 0.0878, 0.9943], ["C", "4e", 0.1352, 0.0956, 0.357], ["O", "4e", 0.2246, 0.5167, 0.1277], ["O", "4e", 0.3245, 0.5623, 0.5445], ["O", "4e", 0.34, 0.688, 0.7818], ["O", "4e", 0.3982, 0.0185, 0.4902], ["O", "4e", 0.4625, 0.5101, 0.2023], ["Te", "4e", 0.4595, 0.7323, 0.8847]], "relaxed_in": "r²SCAN+U+rVV10 (U = 1 eV on V)", "before_relaxation": {"source": "a measured one from the Crystallography Open Database", "space_group": "P2_1/c", "cell": {"a": 13.13, "b": 5.165, "c": 11.338, "beta": 92.41}, "sites": [["N", "4e", 0.2333, 0.25, 0.3513], ["H", "4e", 0.0157, 0.6768, 0.1331], ["H", "4e", 0.0457, 0.0902, 0.8135], ["H", "4e", 0.0482, 0.2159, 0.0561], ["H", "4e", 0.108, 0.52, 0.5029], ["H", "4e", 0.1242, 0.0047, 0.2845], ["H", "4e", 0.1425, 0.5216, 0.9229], ["H", "4e", 0.2277, 0.1326, 0.7869], ["H", "4e", 0.2449, 0.1561, 0.9227], ["H", "4e", 0.2885, 0.1349, 0.3404], ["V", "4e", 0.3366, 0.6682, 0.1236], ["C", "4e", 0.0464, 0.221, 0.8747], ["C", "4e", 0.0473, 0.086, 0.9942], ["C", "4e", 0.1361, 0.099, 0.3576], ["O", "4e", 0.227, 0.5205, 0.1279], ["O", "4e", 0.3235, 0.5599, 0.5493], ["O", "4e", 0.3398, 0.6885, 0.7833], ["O", "4e", 0.3969, 0.0142, 0.4899], ["O", "4e", 0.4668, 0.5236, 0.2006], ["Te", "4e", 0.4582, 0.7218, 0.8829]]}}, "values": {"formation_energy_eV_per_atom": -0.794, "energy_above_hull_meV_per_atom": 162, "band_gap_eV": 3.29, "gap_is_direct": false, "least_direct_gap_eV": 3.34, "density_g_per_cm3": 2.83, "volume_Å3_per_atom": 9.32, "magnetic_order": "none", "formation_energy_with_spin_orbit_eV_per_atom": -0.791, "band_gap_with_spin_orbit_eV": 3.28, "least_direct_gap_with_spin_orbit_eV": 3.33, "covalent_groups_of_non_metals_per_formula_unit": {"C6H18N2": 1, "TeO3": 2}, "dimensions_of_bonding": 2, "is_polar": false, "nearest_neighbours_Å": {"N–H": 1.03, "H–C": 1.09, "V–O": 1.63, "H–O": 1.79, "O–Te": 1.9}, "neighbours": {"N": "3 H (1 at 1.03 and 2 at 1.04 Å) and 1 C at 1.49 Å", "H1, H2, H3, H4, H5 and H6": "1 C at 1.09 to 1.10 Å", "H7, H8 and H9": "1 N at 1.03 to 1.04 Å, facing 1 O at 1.79 to 1.93 Å (N–H···O 156 to 164°)", "V": "5 O (2 at 1.63 to 1.65 and 3 at 1.92 to 2.01 Å, the nearest two 111° apart)", "C1 and C2": "2 H at 1.10 Å (105 to 106° apart) and 2 C at 1.51 to 1.52 Å (C–C–C 112 to 114°)", "C3": "2 H at 1.09 Å (109° apart), 1 N at 1.49 Å and 1 C at 1.51 Å (N–C–C 111°)", "O1 and O2": "1 V at 1.63 to 1.65 Å", "O3": "1 H at 1.79 Å (bonded to another atom), 1 Te at 1.91 Å and 1 V at 1.92 Å (Te–O–V 120°)", "O4": "1 Te at 1.94 Å and 1 V at 1.97 Å (Te–O–V 110°)", "O5": "2 Te at 1.90 and 2.43 Å and 1 V at 2.01 Å", "Te": "4 O (3 at 1.90 to 1.94 and 1 at 2.43 Å) [TeO₃ trigonal pyramid]"}, "lowest_mixture_of_other_formulas": [{"formula": "V(OH)3", "space_group": "R-3", "share_of_atoms": 0.35, "formation_energy_eV_per_atom": -1.631, "structure_is_by_analogy": true}, {"formula": "(NH4)2CO3·H2O", "space_group": "Pnma", "share_of_atoms": 0.212, "formation_energy_eV_per_atom": -0.868, "structure_is_from": "OQMD"}, {"formula": "NH3·H2O", "space_group": "Pbca", "share_of_atoms": 0.175, "formation_energy_eV_per_atom": -0.682}, {"formula": "C", "share_of_atoms": 0.138}, {"formula": "H2O", "space_group": "R-3", "share_of_atoms": 0.075, "formation_energy_eV_per_atom": -1.085, "structure_is_from": "the Materials Project"}, {"formula": "Te", "share_of_atoms": 0.05}], "energy_above_that_mixture_meV_per_atom": 162}, "measured": ["Measured at 100 K: a = 13.130 Å, b = 5.165 Å, c = 11.338 Å and β = 92.41° (Chang et al., Crystal Growth & Design, 2013; COD 4507747). The relaxed volume is 3.0% smaller. In the measured cell, the relaxed fractional coordinates put every atom but H within 0.10 Å of its measured place, and every H within 0.17 Å. A measured place of H is often rough, above all where it was found with X-rays, which hardly see H and put it too near the atom that it is bonded to.", "Measured: volume 9.56 Å³/atom (100 K, diffraction).", "Measured: volume 9.60 Å³/atom (100 K, diffraction)."], "notes_on_the_results": {"notes": ["DFT reaches this structure both by itself and after a learned potential has taken the relaxation's first steps. No distortion of lower symmetry was looked for, except any that an order of spins or orbitals brings, so the crystal may be unstable against one.", "Through its 5 O, V shares an edge with 1 Te, and corners with 2 Te. Through its 4 O, Te shares an edge with 1 V, and corners with 2 V and 2 Te (Te–O–Te 144°). That count leaves out N and C.", "The strongest bonds, judged by their lengths, form layers and separate C₆H₁₈N₂ groups, and the shortest contact between those is H–O at 1.79 Å. Between atoms other than H it is N–O at 2.76 Å.", "The formation energy is relative to N₂ molecules, H₂ molecules, V's fitted energy, graphite, O₂'s fitted energy and trigonal Te.", "Another structure of this formula, a measured one (COD 4507748) in space group P2_1/c too but with its atoms arranged differently, lies 45 meV per atom above the crystal.", "No moments survive from a start with parallel spins.", "Occupations of the d shells' natural orbitals, out of 1 for each spin, with U = 1 eV on V: V, 0.39, 0.36, 0.31, 0.30, 0.26 in both spins.", "The band gap is indirect, from Γ to the zone-boundary point k = (0.5, 0.5, 0). The least direct gap lies at the zone-boundary point k = (0.5, 0, 0). Here k is in the reciprocal axes of the conventional cell."]}, "run_times": {"relaxation_and_ground_state": ["The learned potential PET-OMat, first guess at the structure, which DFT may not use (80 atoms): 34 s on 4 vCPUs (AMD EPYC).", "r²SCAN+U+rVV10 single point, 3 runs (80 atoms): from 11 s (8 k-points) to 14 s (12 k-points, spin-polarised) on 16 vCPUs, summing to 38 s.", "r²SCAN+U+rVV10 relaxation, 5 runs (80 atoms): from 14 s (8 k-points, 3 steps) to 51 s (8 k-points, 11 steps) on 16 vCPUs, summing to 2.4 min.", "r²SCAN+U+rVV10 single point with band energies, 2 runs (80 atoms, 60 k-points): 29 s (bands at 16 k-points) and 34 s (bands at 42 k-points) on 16 vCPUs.", "r²SCAN+U+rVV10+SOC single point with band energies (80 atoms, 8 k-points, bands at 12 k-points): 37 s on 16 vCPUs (AMD EPYC).", "Together these used 77 vCPU-minutes."]}}